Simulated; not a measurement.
{"formula": "KMnP4O12", "space_group": "C2/m", "property": "electric field gradients and quadrupole couplings", "method": {"name": "r²SCAN+U (U = 1.7 eV on Mn)", "program": "dft", "known_error": "In our tests on 74 crystals, none a known magnet or with a U, 83 quadrupole couplings lay typically 10% from the measured ones, but small ones can be far off, and in four salts with nearly degenerate d orbitals Fe's Mössbauer splittings were mostly 1.6 to 3 times too large."}, "notes": ["The gradients are for atoms at rest. Vzz is the tensor's principal value of largest size. A coupling is the size of eQVzz/h, for the isotope's tabulated quadrupole moment Q (Stone, IAEA, INDC(NDS)-0833, 2021). A site's number counts its element's sites in the structure's order.", "The gradients are those of the magnetic state, whose order, uneven filling of the orbitals or slight distortion can give a site a gradient or an asymmetry that the structure's symmetry forbids. Where it makes a site's atoms differ, the largest is given. An NQR line leaves out the hyperfine field of that order, which would split it.", "The remaining notes are on the crystal's structure and ground state.", "In our tests on oxides, the gap in r²SCAN with a U missed measured ones by 0.5 eV on average, and was about as often too wide as too narrow.", "r²SCAN+U can choose the wrong magnetic order, or give one to a crystal that really has none."], "caution": "The crystal's structure or ground state is in some doubt; see the notes after the results.", "values": {"sites": {"K": {"Vzz_1e21_V_per_m2": -0.76, "asymmetry": 0.66, "isotope": "39K", "quadrupole_coupling_size_MHz": 1.11, "highest_NQR_line_MHz": 0.593}, "Mn": {"Vzz_1e21_V_per_m2": -4.84, "asymmetry": 0.08, "Vzz_axis": "at 87° to its shortest bond (to O)", "isotope": "55Mn", "quadrupole_coupling_size_MHz": 38.6, "highest_NQR_line_MHz": 11.6}, "P1": {"Vzz_1e21_V_per_m2": -7.55, "asymmetry": 0.41}, "P2": {"Vzz_1e21_V_per_m2": -6.51, "asymmetry": 0.48}, "O1": {"Vzz_1e21_V_per_m2": 12.9, "asymmetry": 0.6, "isotope": "17O", "quadrupole_coupling_size_MHz": 7.96, "highest_NQR_line_MHz": 2.25}, "O2": {"Vzz_1e21_V_per_m2": 13.8, "asymmetry": 0.47, "isotope": "17O", "quadrupole_coupling_size_MHz": 8.54, "highest_NQR_line_MHz": 2.46}, "O3": {"Vzz_1e21_V_per_m2": 7.38, "asymmetry": 0.19, "isotope": "17O", "quadrupole_coupling_size_MHz": 4.57, "highest_NQR_line_MHz": 1.36}, "O4": {"Vzz_1e21_V_per_m2": 13.9, "asymmetry": 0.31, "isotope": "17O", "quadrupole_coupling_size_MHz": 8.63, "highest_NQR_line_MHz": 2.54}, "O5": {"Vzz_1e21_V_per_m2": 10.5, "asymmetry": 0.53, "isotope": "17O", "quadrupole_coupling_size_MHz": 6.5, "highest_NQR_line_MHz": 1.86}, "O6": {"Vzz_1e21_V_per_m2": 9.82, "asymmetry": 0.48, "isotope": "17O", "quadrupole_coupling_size_MHz": 6.08, "highest_NQR_line_MHz": 1.75}, "O7": {"Vzz_1e21_V_per_m2": 8.42, "asymmetry": 0.3, "isotope": "17O", "quadrupole_coupling_size_MHz": 5.21, "highest_NQR_line_MHz": 1.54}}}, "structure": {"cell": {"a": 16.598, "b": 12.298, "c": 5.267, "beta": 101.58}, "sites": [["K", "4i", 0.0964, 0, 0.7293], ["Mn", "4e", 0.25, 0.25, 0], ["P", "8j", 0.0763, 0.2211, 0.1735], ["P", "8j", 0.1875, 0.3807, 0.4854], ["O", "4g", 0, 0.2843, 0], ["O", "4i", 0.3481, 0, 0.5778], ["O", "8j", 0.0499, 0.1224, 0.2896], ["O", "8j", 0.106, 0.3132, 0.3858], ["O", "8j", 0.14, 0.2075, 0.0058], ["O", "8j", 0.2093, 0.3714, 0.7757], ["O", "8j", 0.2476, 0.1447, 0.6639]], "relaxed_in": "r²SCAN+U (U = 1.7 eV on Mn)", "starting_structure": "a calculated one from the Materials Cloud three-dimensional crystals database, as copied in the data set Massive Atomic Diversity"}, "ground_state": {"method": "r²SCAN+U", "program": "dft", "energy_above_hull_meV_per_atom": 0, "magnetic_order": "antiferromagnetic"}, "notes_on_the_results": {"notes": ["Among the atoms of Mn, Vzz lies along 2 different directions.", "By Löwdin's projections, Mn's d orbitals hold 4.92 electrons, and dxy + dx²−y² − (dxz + dyz)/2 − dz² is −0.45, with z along the axis of Vzz. These counts move charge from anions to cations, so they compare only between sites with like neighbours, and to about 0.03 electron. A positive imbalance makes Vzz more positive, but uneven p orbitals, which aren't counted, often outweigh it.", "The remaining notes are on the crystal's structure and ground state.", "The electrons with a U may settle in several states, and this is the lowest that a search found in this cell."]}, "run_times": {"this_property": ["r²SCAN+U single point with electric field gradients (72 atoms, 45 k-points, spin-polarised): 2.3 min on 16 vCPUs (AMD EPYC).", "r²SCAN+U single point (72 atoms, 45 k-points, spin-polarised): 3.3 min on 16 vCPUs (AMD EPYC).", "Together these used 90 vCPU-minutes."]}}